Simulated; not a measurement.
{"formula": "KTlIn2I8", "space_group": "I-4m2", "property": "Bader charges", "method": {"name": "r²SCAN+rVV10, with Bader's analysis of the density", "program": "our DFT code", "known_error": "In our tests on over 100 crystals, our DFT code's and VASP's mean charges of an element differed by 0.01 e in the median, and by about 0.3 e at most, in perchlorates, where our DFT code's match a calculation with all the electrons."}, "notes": ["A Bader charge is not an oxidation state: in a salt it's usually smaller, and in an alloy it also counts how the atoms share the space.", "Our own script averages the atoms' charges, and gives any maximum of the density on a bond between two like atoms of a non-metal or metalloid to those atoms.", "The values leave out spin–orbit coupling.", "The remaining notes are on the crystal's structure and ground state.", "Without spin–orbit coupling, the gap in r²SCAN+rVV10 of a halide of Tl or Pb is typically about 10% too narrow.", "With spin–orbit coupling a gap in r²SCAN+rVV10 is usually too narrow, so it needn't be nearer the real one than the gap without."], "structure": {"cell": {"a": 11.198, "c": 9.344}, "sites": [["K", "2a", 0, 0, 0], ["Tl", "2c", 0, 0.5, 0.25], ["In", "2b", 0, 0, 0.5], ["In", "2d", 0, 0.5, 0.75], ["I", "8i", 0.1919, 0, 0.6803], ["I", "8i", 0.3102, 0, 0.0674]], "relaxed_in": "r²SCAN+rVV10", "starting_structure": "a calculated one from the Alexandria database"}, "values": {"mean_charges_e": {"K": 0.85, "Tl": 0.65, "In": 1.17, "I": -0.48}, "mean_basin_volumes_Å3": {"K": 22.6, "Tl": 32.1, "In": 21.7, "I": 54.7}}, "ground_state": {"method": "r²SCAN+rVV10", "program": "our DFT code", "energy_above_hull_meV_per_atom": 55, "magnetic_order": "none"}, "notes_on_the_results": {"notes": ["The basins leave out 9% of the cell, where the density is under 0.001 electrons per bohr³."]}, "run_times": {"this_property": ["Our DFT code, r²SCAN+rVV10 single point with Bader charges (12 atoms, 4×4×4 k-mesh): 58 s on 4 vCPUs (Intel Xeon)."]}}